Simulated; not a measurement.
{"title": "A matched pair for the selective deposition of Mo: MoCl₅, with BuPO₃H₂ as the inhibitor, on Ru(0001) and on SiO₂", "precursor": "MoCl₅ [molybdenum pentachloride]", "inhibitor": "BuPO₃H₂ [butylphosphonic acid]", "co-reactant": "H₂ [hydrogen]", "series": ["Selective deposition: MoCl₅ [molybdenum pentachloride], after BuPO₃H₂ [butylphosphonic acid], on two surfaces. The first is each member in turn, and the second is amorphous SiO₂ with 4.1 OH per nm²", "Selective deposition: each precursor, after BuPO₃H₂ [butylphosphonic acid], on two surfaces. The first is bare Ru(0001), and the second is amorphous SiO₂ with 4.1 OH per nm²", "Selective deposition: MoCl₅ [molybdenum pentachloride], after each inhibitor, on two surfaces. The first is bare Ru(0001), and the second is amorphous SiO₂ with 4.1 OH per nm²"], "method": "Plane-wave PAW DFT, on periodic slabs. Learned potentials quenched any glass and proposed the poses and paths, and r²SCAN+rVV10 refined the lowest, so it gives the structures, bond lengths and charges. The other functionals' energies are single points on those structures, with hybrids only where the slab has a gap. A lower pose or path may exist, and only a few sorts of first reaction were searched. On a layer those were up to three sorts at what is left of the surface, and one attack on the inhibitor.", "known_errors": "Such calculations failed our test of whether they predict a measured selectivity. A kinetic rule, which we fixed beforehand, turned their energies into a call of growth on one surface, on the other, or with no selectivity. It was right for 22 of 50 published cases (44%), where always saying “no selectivity” is right for 25. Of the 25 selective cases it got 6 and had 3 backwards, and it called 9 of the other 25 selective. Where all the functionals agreed it was right for 19 of 38. On 24 further cases it got 11, as does that same guess. This tests the slabs, the energies and that rule together, and says nothing of any one energy's accuracy. The simpler comparisons of rates that are given here weren't tested themselves, and neither they nor the methods' agreement should be read as a forecast of whether or where a film grows. Each surface is one small, ideal patch, which is taken to stay as it is. A rate is that of the most reactive site that was found, however scarce, so a face with few such sites can seem as reactive as one with many. Steps, grain boundaries, dirt, later reactions, the precursor's decomposition in the gas and the growth of nuclei are left out, so a ratio of first steps' rates isn't a film's selectivity. This method's transition states missed our check against measurements: r²SCAN+rVV10 put 18 of 19, mostly of small molecules on silicon and metals, lower against the gas than experiments do, and was off by 0.38 eV on average (76% of their mean size, or 3.7 decades in a rate at 250 °C), and rev-vdW-DF2 by 0.30 eV (59%). A second check judged r²SCAN+rVV10's mean errors by pass marks that we fixed beforehand. Its measurements are mostly of small molecules, and its desorptions mostly of weakly bound ones, near 200 K. The 55 free-energy barriers to desorption from metals were 22% off, mostly too high, which passes, but is no better than guessing one value for all (rev-vdW-DF2 was 30% off, mostly too low, and misses). Without Au and Ag r²SCAN+rVV10's error is 32%, which would miss. The 31 on bare oxides and graphite were 18% off, which passes (rev-vdW-DF2 was 29% off, and misses). The 20 prefactors of desorption were 1.5 decades off, mostly too high, which only just passes, but is no better than guessing one value for all. The 16 free-energy barriers to a first reaction on metals were 26% off, mostly too low, which misses (rev-vdW-DF2 was 26% off, mostly too low, and misses). The 14 free-energy barriers to a layer's decomposition on metals were 51% off, mostly too high, which misses, and is no better than guessing one value for all (rev-vdW-DF2 was 50% off, and misses). The worst was four times too high, in a perfect layer that left its fragments no free site, and 3 more layers gave no value. The 10 chances that a precursor reacts at a collision were 4.2 decades off, too high in 8, which misses, and is no better than guessing one value for all (rev-vdW-DF2 was 4.0 decades off, too high in 8, and misses). About half of those references are our estimates from the dose that saturates a face, whereas the calculation is for its best site. The 12 chances that H₂ or CH₄ reacts at a collision with a metal were 1.6 decades off, too high in 12, which passes (rev-vdW-DF2 was 1.0 decades off, too high in 10, and passes). The 43 full layers' densities were 27% off, which misses. On metals the outcome was right for 42 of 43 molecules that react on heating, and 18 of 27 that leave whole, which misses. Another 5 of its slowest cases hadn't ended. No rate was checked for a precursor of Mo, Ru or Hf, on a native oxide, or for any precursor on a layer. The SiO₂ slab isn't in its lowest form. The values here count from the slab as it was prepared, unless they say otherwise.", "definitions": "Energies are electronic ones, in eV, with no zero-point term. A binding energy, a top and a reaction energy count from the surface and the molecule apart, and are negative where they lie lower. A reaction's top is its highest saddle, or what stands in for one, and its products may lie higher still. Its barrier is that top above the whole molecule's bound state, as it's given. No barrier was searched between that state and the gas or a path's start, so the desorption barrier is taken as the binding's size. A reaction's values are those of the site where its path was followed, and its product may lie lower at another. A table of the fastest reaction's rates takes each method's own fastest at each temperature. But on a layer each reaction's way in from the gas was followed too, and gives the top where it's the harder step. A layer's loss counts from the intact layer, with any co-reactant apart. It's that of one of the better-held molecules, so a weaker one may go sooner, and the last ones later. A method that has no value for it is given r²SCAN+rVV10's in the fates. Those and the uptakes are a freshly dosed layer's, before any co-reactant. A star marks what is bound to the surface, and ·H a molecule or ligand that has taken up a hydrogen.", "rates": {"about": "Rates are by transition-state theory, from each named method's energies on r²SCAN+rVV10's structures, with a value for each temperature. The spread is the range of the methods' logarithms. rev-vdW-DF2 and optB88-vdW are close kin, so their agreement shows little. Gases are ideal, with their translation, rigid rotation, symmetry number and spin. Calculated vibrations are r²SCAN+rVV10's harmonic ones, of the whole molecule and of the surface's light atoms that it engages. A small imaginary one counts as real, and any under 50 cm⁻¹ is raised to that. Vibrations from the clean face are r²SCAN+rVV10's harmonic ones for the same sort of state without the inhibitor, so they leave out any entropy that crowding takes. Estimated vibrations come from a rule of ours, which turns a gas's rigid motions into soft vibrations and is fitted to calculated ones, so their prefactors are only typical ones. On 919 calculated states, most of them outside that fit, it misses the free energy's thermal part by 12% on average (about 13-fold in a rate at 280 °C), and by far more with bulky ligands, so it's shifted to match a like calculated state where there is one. Every site is taken to cover 0.2 nm², to match the calculated one, to ignore its neighbours and to trap each molecule that strikes it while it's empty. Desorption follows from that by detailed balance. “At once” marks a constant over kT/h, about 10¹³ s⁻¹, where this theory fails and no spread is given. A reaction's rate is how fast an unreacted site is converted for good, if that were its only reaction. A product can fall back until its by-product leaves, or until a further step uses it up, which is assumed to take a second. Only the time that a site spends unreacted is counted, so a rate can exceed that step's. A layer's group that leaves as a molecule counts as lost only once it's in the gas. An H atom that splits off an arriving molecule on a metal is assumed not to return. The rate includes the wait for a molecule, so it can't exceed the collisions, and methods that all reach that limit may still differ on the barrier. Tunnelling, other conformers and a weakly bound molecule's free gliding are left out, so the spread isn't the whole error. These are single steps on an ideal face, and not rates of growth.", "celsius": [250, 400, 550], "pressures_Pa": {"precursor": 10, "inhibitor": 100, "co-reactant": 100}}, "surfaces": {"Ru(0001)": {"is": "bare Ru(0001)", "work_function_eV": {"r²SCAN+rVV10": 5.15}}, "SiO₂": {"is": "amorphous SiO₂ with 4.1 OH per nm²", "note": "This is one patch of 1.5 nm² of one glass, whose sites differ from each other and from other patches'. It has strained small rings, and hollows about 5 Å deep.", "slab's_band_edges_from_the_vacuum_eV": {"r²SCAN+rVV10": {"highest_filled": -8.15, "lowest_empty": -1.93}, "HSE06-D3(BJ)": {"highest_filled": -9.09, "lowest_empty": -1.75}}}}, "precursor_on_the_clean_surfaces": {"Ru(0001)": {"whole_molecule": {"held_by": "3 bonds between its Mo and the face's Ru and 6 bonds between its Cl and the face's Ru", "shortest_distances_Å": {"its Mo to the face's Ru": 2.47, "its Cl to the face's Ru": 2.39}, "its_most_stretched_bond": "Mo–Cl, by 16%", "bader_charge_of_the_bound_molecule_e": -1.02, "binding_energy_eV": {"r²SCAN+rVV10": -5.96, "rev-vdW-DF2": -5.23, "optB88-vdW": -5.1, "spread": "0.86 eV (14%)"}, "vibrations": "calculated", "desorption": {"log10_prefactor_per_second_at_400_C": 18.1, "log10_rate_constant_per_second": {"r²SCAN+rVV10": [-37.9, -25.4, -17.5], "rev-vdW-DF2": [-30.9, -19.9, -13.0], "optB88-vdW": [-29.7, -19.0, -12.2], "spread": [8.2, 6.4, 5.3]}}}, "fastest_reaction_by_r²SCAN+rVV10_at_400_C": {"equation": "MoCl₅ → MoCl₄* + Cl*", "doubts": ["Some of these results are doubtful; see the notes after them."], "sort": "scission of its Mo–Cl bond", "lengths_at_its_top_Å": {"Mo–Cl, parting": 3.09}, "bader_charge_of_the_gas's_atoms_at_its_end_e": -1.36, "reaction_energy_eV": {"r²SCAN+rVV10": -6.77, "rev-vdW-DF2": -5.88, "optB88-vdW": -5.75, "spread": "1.02 eV (15%)"}, "vibrations": "calculated", "log10_prefactor_per_second_at_400_C": 12.7, "notes_on_the_results": {"doubts": ["Its reaction energy is that of a lower form of the product, to which no way was calculated."]}}}, "SiO₂": {"whole_molecule": {"held_by": "1 bond between its Mo and the face's O and 1 hydrogen bond between its Cl and the face's H", "shortest_distances_Å": {"its Mo to the face's O": 2.28, "its Cl to the face's H": 2.11}, "bader_charge_of_the_bound_molecule_e": -0.04, "binding_energy_eV": {"r²SCAN+rVV10": -1.08, "rev-vdW-DF2": -0.9, "optB88-vdW": -1.18, "HSE06-D3(BJ)": -1.15, "spread": "0.28 eV (26%)"}, "vibrations": "calculated", "desorption": {"log10_prefactor_per_second_at_400_C": 17.6, "log10_rate_constant_per_second": {"r²SCAN+rVV10": [8.3, 10.4, 11.7], "rev-vdW-DF2": [10.0, 11.7, 12.8], "optB88-vdW": [7.4, 9.7, 11.1], "HSE06-D3(BJ)": [7.6, 9.9, 11.3], "spread": [2.6, 2.0, 1.7]}}}, "fastest_reaction_by_r²SCAN+rVV10_at_400_C": {"equation": "O–H* + MoCl₅ → O–MoCl₄* + HCl", "doubts": ["Some of these results are doubtful; see the notes after them."], "sort": "exchange of its Cl with the face's O–H", "lengths_at_its_top_Å": {"O–H, parting": 1.83, "H–Cl, forming": 1.31, "Mo–O, forming": 1.96}, "reaction_energy_with_the_by_product_in_the_gas_eV": {"r²SCAN+rVV10": -0.2, "rev-vdW-DF2": -0.15, "optB88-vdW": -0.4, "HSE06-D3(BJ)": -0.35, "spread": "0.25 eV (125%)"}, "the_same_with_the_product_settled_to_a_lower_form_which_the_rates_do_not_use_eV": {"r²SCAN+rVV10": -0.67, "rev-vdW-DF2": -0.5, "optB88-vdW": -0.65, "HSE06-D3(BJ)": -0.72, "spread": "0.22 eV (33%)"}, "desorption_barrier_of_the_by_product_eV": {"r²SCAN+rVV10": 0.34, "rev-vdW-DF2": 0.31, "optB88-vdW": 0.4, "HSE06-D3(BJ)": 0.37, "spread": "0.09 eV (26%)"}, "vibrations": "calculated", "log10_prefactor_per_second_at_400_C": 13.3, "notes_on_the_results": {"doubts": ["Another proposed path, which might be lower, came to nothing in DFT."]}}, "other_reactions": [{"equation": "MoCl₅ → MoCl₄* + Cl*", "no_result": "DFT followed it, but its top, its product or its rate was unsound, so its values are left out. As calculated it wasn't clearly faster than those that are given, though it might be."}]}}, "inhibitor_on_the_clean_surfaces": {"Ru(0001)": {"whole_molecule": {"held_by": "1 bond between its O and the face's Ru", "shortest_distances_Å": {"its O to the face's Ru": 2.14}, "bader_charge_of_the_bound_molecule_e": -0.06, "binding_energy_eV": {"r²SCAN+rVV10": -1.78, "rev-vdW-DF2": -1.46, "optB88-vdW": -1.57, "spread": "0.32 eV (18%)"}, "vibrations": "calculated", "desorption": {"log10_prefactor_per_second_at_400_C": 18.6, "log10_rate_constant_per_second": {"r²SCAN+rVV10": [2.0, 5.7, 8.0], "rev-vdW-DF2": [5.1, 8.1, 10.0], "optB88-vdW": [4.0, 7.3, 9.3], "spread": [3.1, 2.0]}}}, "fastest_reaction_by_r²SCAN+rVV10_at_400_C": {"equation": "BuPO₃H₂ → O₂P(OH)Bu* + H*, by O–H scission", "sort": "scission of its O–H bond", "lengths_at_its_top_Å": {"O–H, parting": 1.25}, "bader_charge_of_the_gas's_atoms_at_its_end_e": -0.94, "reaction_energy_eV": {"r²SCAN+rVV10": -2.9, "rev-vdW-DF2": -2.42, "optB88-vdW": -2.52, "spread": "0.48 eV (17%)"}, "vibrations": "calculated", "log10_prefactor_per_second_at_400_C": 12.7}, "other_reactions": [{"equation": "BuPO₃H₂ → C₄H₁₀O₃P* + H*, by C–H scission", "doubts": ["Some of these results are doubtful; see the notes after them."], "r²SCAN+rVV10": {"reaction_energy_eV": -2.25}, "notes_on_the_results": {"doubts": ["On its path the molecule comes near its periodic image, so the values include that contact.", "Its reaction energy is that of a lower form of the product, to which no way was calculated."]}}]}, "SiO₂": {"whole_molecule": {"held_by": "2 hydrogen bonds between its O and the face's H and 2 hydrogen bonds between its H and the face's O", "shortest_distances_Å": {"its O to the face's H": 1.61, "its H to the face's O": 1.77}, "bader_charge_of_the_bound_molecule_e": 0.02, "binding_energy_eV": {"r²SCAN+rVV10": -1.62, "rev-vdW-DF2": -1.52, "optB88-vdW": -1.73, "HSE06-D3(BJ)": -1.7, "ωB97M-V": -1.57, "spread": "0.21 eV (13%)"}, "vibrations": "calculated", "desorption": {"log10_prefactor_per_second_at_400_C": 20.5, "log10_rate_constant_per_second": {"r²SCAN+rVV10": [5.8, 9.1, 11.2], "rev-vdW-DF2": [6.8, 9.9, 11.8], "optB88-vdW": [4.8, 8.3, 10.5], "HSE06-D3(BJ)": [5.0, 8.5, 10.7], "ωB97M-V": [6.3, 9.5, 11.5], "spread": [2.0, 1.6, 1.3]}}}, "fastest_reaction_by_r²SCAN+rVV10_at_400_C": {"equation": "OH* + BuPO₃H₂ → O₂P(OH)Bu* + H₂O", "sort": "condensation of its O–H with the face's O–H group", "lengths_at_its_top_Å": {"O–H, parting": 1.57, "Si–O, parting": 2.0, "H–O, forming": 1.0, "Si–O, forming": 1.71}, "reaction_energy_with_the_by_product_in_the_gas_eV": {"r²SCAN+rVV10": -0.85, "rev-vdW-DF2": -0.8, "optB88-vdW": -0.96, "HSE06-D3(BJ)": -0.97, "ωB97M-V": -0.88, "spread": "0.17 eV (20%)"}, "the_same_with_the_product_settled_to_a_lower_form_which_the_rates_do_not_use_eV": {"r²SCAN+rVV10": -1.06, "rev-vdW-DF2": -1.01, "optB88-vdW": -1.19, "HSE06-D3(BJ)": -1.18, "ωB97M-V": -1.04, "spread": "0.18 eV (17%)"}, "desorption_barrier_of_the_by_product_eV": {"r²SCAN+rVV10": 0.46, "rev-vdW-DF2": 0.36, "optB88-vdW": 0.41, "HSE06-D3(BJ)": 0.38, "ωB97M-V": 0.41, "spread": "0.10 eV (22%)"}, "vibrations": "calculated", "log10_prefactor_per_second_at_400_C": 12.1}, "other_reactions": [{"equation": "BuPO₃H₂ → O₂P(OH)Bu* + H*, by O–H scission, opening one of the face's Si–O bonds", "doubts": ["Some of these results are doubtful; see the notes after them."], "r²SCAN+rVV10": {"reaction_energy_eV": -1.45}, "notes_on_the_results": {"doubts": ["At 400 °C its product mostly falls back.", "Its top has no imaginary vibration among the atoms that were moved, so it's very flat, or needs more of the face to move.", "Its reaction energy is that of a lower form of the product, to which no way was calculated."]}}]}}, "inhibitor_layers": {"Ru(0001)": {"form": "a layer of PC₄H₁₀O₃ from BuPO₃H₂, held by O–Ru bonds (BuPO₃H₂ → PC₄H₁₀O₃* + ½ H₂)", "molecules_in_the_cell": 9, "molecules_per_nm2": 5.7, "height_Å": 8.9, "bonds_to_the_face": {"O–Ru": {"for_each_molecule": 2.3, "mean_Å": 2.16}}, "share_of_the_face_hidden_from_above": 1.0, "widest_opening_from_above_Å": 0.0, "widest_opening_with_one_missing_Å": 2.2, "energy_of_adding_the_first_eV": {"r²SCAN+rVV10": -2.27, "rev-vdW-DF2": -1.89, "optB88-vdW": -2.03, "spread": "0.38 eV (17%)"}, "loss_by_heat": {"equation": "2 PC₄H₁₀O₃* → P₂C₈H₁₈O₅* + H₂O*", "doubts": ["An acid's layer on a metal may also decompose by C–H scission, which wasn't searched, and so may go far sooner than this.", "Some of these results are doubtful; see the notes after them."], "vibrations": "calculated and estimated", "notes_on_the_results": {"doubts": ["By r²SCAN+rVV10 at 400 °C its product mostly falls back, so its rate of crossing is an upper limit on its decomposing by this path.", "Bonds other than its own changed too, and the energies include that.", "In 2 PC₄H₁₀O₃* → P₂C₈H₁₈O₅* + H₂O* nothing was followed to the gas. Its products lie where the path ended, which may be far above their lowest places. So the molecule may decompose nearly as fast as it crosses that top."]}}}, "SiO₂": {"form": "a layer of PC₄H₁₀O₃ from BuPO₃H₂, held by O–Si bonds, in place of some of the face's OH (BuPO₃H₂ + OH* → PC₄H₁₀O₃* + H₂O)", "molecules_in_the_cell": 5, "molecules_per_nm2": 3.4, "height_Å": 6.0, "bonds_to_the_face": {"O–Si": {"for_each_molecule": 1.0, "mean_Å": 1.62}}, "hydrogen_bonds": {"the face's O–H to its O": {"for_each_molecule": 0.2, "mean_Å": 1.59}, "its O–H to the face's O": {"for_each_molecule": 0.2, "mean_Å": 1.89}}, "share_of_the_face_hidden_from_above": 0.88, "widest_opening_from_above_Å": 2.2, "widest_opening_with_one_missing_Å": 2.9, "face's_protons_left_in_the_cell": {"O–H": 1}, "energy_of_adding_the_first_eV": {"r²SCAN+rVV10": -1.03, "rev-vdW-DF2": -1.0, "optB88-vdW": -1.17, "HSE06-D3(BJ)": -1.16, "ωB97M-V": -1.01, "spread": "0.17 eV (17%)"}, "loss_by_heat": {"equation": "C₄H₁₀O₃P* + H* → BuPO₃H₂", "doubts": ["Some of these results are doubtful; see the notes after them."], "note": "In r²SCAN+rVV10 its top is crossed far faster than this, and the rate is set by the escape of what leaves.", "reaction_energy_with_the_by_product_in_the_gas_eV": {"r²SCAN+rVV10": 3.76, "rev-vdW-DF2": 3.46, "optB88-vdW": 3.73, "HSE06-D3(BJ)": 3.72, "ωB97M-V": 3.72, "spread": "0.30 eV (8%)"}, "vibrations": "calculated", "notes_on_the_results": {"doubts": ["The layer is crowded, in that its weakest molecule gains 0.4 eV less than a lone one in r²SCAN+rVV10. Any one molecule's loss can relieve that, so a fast loss may only thin the layer.", "At the end of the path of C₄H₁₀O₃P* + H* → BuPO₃H₂, what should leave has given a proton away, and is still bonded to the face's Si. So that state isn't the equation's products, and no energy is given for those on the surface."]}}, "loss_by_H₂": {"equation": "C₄H₁₀O₃P* + H₂ → BuPO₃H₂ + H*", "doubts": ["Some of these results are doubtful; see the notes after them."], "vibrations": "calculated", "notes_on_the_results": {"doubts": ["The layer is crowded, in that its weakest molecule gains 0.4 eV less than a lone one in r²SCAN+rVV10. Any one molecule's loss can relieve that, so a fast loss may only thin the layer."]}}}}, "precursor_on_a_full_layer": {"Ru(0001)": {"note": "These take the layer as given, though r²SCAN+rVV10 doesn't show it to stay at 550 °C.", "cell": "1.57 nm², with 262 atoms in the slab and its layer, 2×2 k-points and a cutoff of 540 eV", "doubts": ["Some of these results are doubtful; see the notes after them."], "whole_molecule": {"held_by": "the charge that it has traded with the surface, with no bond or hydrogen bond, going by distances", "shortest_distances_Å": {"its Cl to an inhibitor's H": 2.75}, "height_of_its_Mo_above_the_undisturbed_layer's_highest_heavy_atom_Å": 1.8, "bader_charge_of_the_bound_molecule_e": -0.7, "binding_energy_eV": {"r²SCAN+rVV10": -1.77, "rev-vdW-DF2": -1.48, "optB88-vdW": -1.7, "spread": "0.29 eV (16%)"}, "vibrations": "estimated", "desorption": {"log10_prefactor_per_second_at_400_C": 16.8, "log10_rate_constant_per_second": {"r²SCAN+rVV10": [0.1, 3.9, 6.2], "rev-vdW-DF2": [2.9, 6.1, 8.0], "optB88-vdW": [0.8, 4.4, 6.6], "spread": [2.8, 2.2, 1.8]}}}, "note_on_the_rates": "They take the molecule to wait as the bound ion, whose coverage isn't known. An empty site's rate, which is an upper limit, has a log10 of -20.0 at 400 °C in r²SCAN+rVV10.", "notes_on_the_results": {"doubts": ["The bound precursor is partly or wholly an ion, with no bond to the face or the layer. Such ions repel, so this binding holds only for about one to a cell, and doesn't show that they would fill the sites. No hybrid checked that transfer of charge, which semilocal functionals tend to overstate.", "The search met a form of the layer that lies 0.36 eV below the one that it was given, and its energies count from that."]}}, "SiO₂": {"doubts": ["Some of these results are doubtful; see the notes after them."], "not_searched": ["The clean face's reaction MoCl₅ → MoCl₄* + Cl* wasn't searched here."], "whole_molecule": {"held_by": "no bond or hydrogen bond, going by distances", "shortest_distances_Å": {"its Mo to an inhibitor's O": 3.42}, "height_of_its_Mo_above_the_undisturbed_layer's_highest_heavy_atom_Å": -1.8, "bader_charge_of_the_bound_molecule_e": 0.01, "binding_energy_eV": {"r²SCAN+rVV10": -0.8, "rev-vdW-DF2": -0.63, "optB88-vdW": -0.97, "HSE06-D3(BJ)": -0.9, "spread": "0.34 eV (42%)"}, "vibrations": "estimated", "desorption": {"log10_prefactor_per_second_at_400_C": 16.5, "log10_rate_constant_per_second": {"r²SCAN+rVV10": [11.3, 12.5, 13.2], "rev-vdW-DF2": [12.9, "at once", "at once"], "optB88-vdW": [9.7, 11.2, 12.2], "HSE06-D3(BJ)": [10.3, 11.7, 12.6], "spread": [3.2, null, null]}}}, "fastest_reaction_by_r²SCAN+rVV10_at_400_C": {"equation": "[C₄H₉O₃P]H* + MoCl₅ → [C₄H₉O₃P]MoCl₄* + HCl, where the inhibitor's group is in square brackets", "doubts": ["Some of these results are doubtful; see the notes after them."], "sort": "an attack at the inhibitor's own O–H", "lengths_at_its_top_Å": {"O–H, parting": 1.31, "H–Cl, forming": 1.49, "Mo–O, forming": 2.1}, "reaction_energy_with_the_by_product_in_the_gas_eV": {"r²SCAN+rVV10": 0.03, "rev-vdW-DF2": 0.1, "optB88-vdW": -0.19, "HSE06-D3(BJ)": -0.1, "spread": "0.29 eV"}, "desorption_barrier_of_the_by_product_eV": {"r²SCAN+rVV10": 0.67, "rev-vdW-DF2": 0.6, "optB88-vdW": 0.7, "HSE06-D3(BJ)": 0.67, "spread": "0.10 eV (15%)"}, "vibrations": "calculated and estimated", "log10_prefactor_per_second_at_400_C": 12.2, "notes_on_the_results": {"doubts": ["Its saddle wasn't followed down to the reactants and the products.", "Its product's acid group has another O that could also bond to the Mo. That chelate wasn't searched for, and may be lower."]}}, "notes_on_the_results": {"doubts": ["D3's coefficients for Mo switch near these structures, by a step of about 0.10 eV for each such atom, so HSE06-D3(BJ)'s values are less sure."]}}}, "precursor_on_a_layer_with_one_molecule_missing": {"Ru(0001)": {"note": "These take the layer as given, though r²SCAN+rVV10 doesn't show it to stay at 550 °C.", "cell": "1.57 nm², with 244 atoms in the slab and its layer, 2×2 k-points and a cutoff of 540 eV", "doubts": ["Some of these results are doubtful; see the notes after them."], "whole_molecule": {"held_by": "the charge that it has traded with the surface, with no bond or hydrogen bond, going by distances", "shortest_distances_Å": {"its Cl to an inhibitor's H": 2.76}, "height_of_its_Mo_above_the_undisturbed_layer's_highest_heavy_atom_Å": 0.8, "bader_charge_of_the_bound_molecule_e": -0.75, "binding_energy_eV": {"r²SCAN+rVV10": -1.94, "rev-vdW-DF2": -1.56, "optB88-vdW": -1.83, "spread": "0.38 eV (20%)"}, "vibrations": "estimated", "desorption": {"log10_prefactor_per_second_at_400_C": 16.8, "log10_rate_constant_per_second": {"r²SCAN+rVV10": [-1.5, 2.6, 5.2], "rev-vdW-DF2": [2.1, 5.4, 7.5], "optB88-vdW": [-0.5, 3.4, 5.8], "spread": [3.6, 2.8, 2.3]}}}, "note_on_the_rates": "They take the molecule to wait as the bound ion, whose coverage isn't known. An empty site's rate, which is an upper limit, has a log10 of 4.1 at 400 °C in r²SCAN+rVV10.", "other_reactions": [{"doubts": ["Its top is a structure with the whole precursor held where its way in between the inhibitors was hardest in the learned potential.", "Some of these results are doubtful; see the notes after them."], "r²SCAN+rVV10": {"reaction_energy_eV": -3.17}, "notes_on_the_results": {"doubts": ["Its top is a constrained structure, and no saddle.", "The search met a form of the layer that lies 0.59 eV below the one that it was given, and its energies count from that.", "The search moved inhibitors by up to 1.6 Å across the face, and the energies include that. No barrier to those moves was calculated, so the layer may block more than this shows.", "Other bonds changed too, or an inhibitor was pushed up, and the energies include that."]}}], "notes_on_the_results": {"doubts": ["The bound precursor is partly or wholly an ion, with no bond to the face or the layer. Such ions repel, so this binding holds only for about one to a cell, and doesn't show that they would fill the sites. No hybrid checked that transfer of charge, which semilocal functionals tend to overstate.", "The search met a form of the layer that lies 0.59 eV below the one that it was given, and its energies count from that."]}}, "SiO₂": {"not_searched": ["The clean face's reaction MoCl₅ → MoCl₄* + Cl* wasn't searched here."], "whole_molecule": {"held_by": "bonding of its Mo to an inhibitor's O and hydrogen bonding of its Cl to the face's H", "shortest_distances_Å": {"its Cl to the face's H": 2.18, "its Mo to an inhibitor's O": 2.05}, "height_of_its_Mo_above_the_undisturbed_layer's_highest_heavy_atom_Å": -3.0, "bader_charge_of_the_bound_molecule_e": -0.15, "binding_energy_eV": {"r²SCAN+rVV10": -1.66, "rev-vdW-DF2": -1.53, "optB88-vdW": -1.87, "HSE06-D3(BJ)": -1.83, "spread": "0.34 eV (20%)"}, "vibrations": "estimated", "desorption": {"log10_prefactor_per_second_at_400_C": 17.6, "log10_rate_constant_per_second": {"r²SCAN+rVV10": [2.2, 5.6, 7.8], "rev-vdW-DF2": [3.4, 6.6, 8.6], "optB88-vdW": [0.1, 4.0, 6.5], "HSE06-D3(BJ)": [0.5, 4.3, 6.7], "spread": [3.3, 2.6, 2.1]}}}, "fastest_reaction_by_r²SCAN+rVV10_at_400_C": {"equation": "[C₄H₉O₃P]H* + MoCl₅ → [C₄H₉O₃P]MoCl₄* + HCl, where the inhibitor's group is in square brackets", "doubts": ["Some of these results are doubtful; see the notes after them."], "sort": "an attack at the inhibitor's own O–H, with the precursor bonding to that group's free O", "reaction_energy_with_the_by_product_in_the_gas_eV": {"r²SCAN+rVV10": 0.0, "rev-vdW-DF2": 0.0, "optB88-vdW": -0.33, "HSE06-D3(BJ)": -0.2, "spread": "0.33 eV"}, "vibrations": "estimated", "notes_on_the_results": {"doubts": ["Its energy rises all the way to its products, with no transition state.", "Its product's acid group has another O that could also bond to the Mo. That chelate wasn't searched for, and may be lower.", "In the learned potential its products didn't keep the equation's bonds while they lay together on the surface, so only their energy apart is given."]}}}}, "comparison": {"about": "These are calculated steps on ideal slabs, and no forecast of whether or where a film grows, even where the methods agree. A rule that we built on such steps called 22 of 50 published cases of selective deposition rightly (44%), where always saying “no selectivity” gets 25. What follows comes from the same states as the rates above. The precursor's uptake is how often an empty site gains it for at least a second. Where the bound molecule stays that long, every collision is assumed to count, less any that a calculated saddle before that state turns back. Otherwise it's the collisions times the chance of its likeliest reaction that leaves its central atom there. It has a range where a product can fall back or carry that atom off, or where the whole molecule, if it ignored its neighbours, would fill most sites but leaves within a second, as the further step that uses that state up takes a second or no time. Where r²SCAN+rVV10 has a by-product leave within that second, its calculated exit is the further step, and gives no range. By our own criterion the inhibitor stays where a lone molecule takes the layer's form within 100 s at 100 Pa, and then can't return to the gas within a second. A form that loses an H to a metal, or an acidic one to a bare metallic nitride's N or a metal's adsorbed O (whose hop to the metal is assumed), stays instead unless it's over 0.2 eV uphill in free energy, with that H adsorbed or gone as H₂ at 0.1 Pa, and always where we lack the H's energy. The layer is then taken to be complete, unless heat removes one of its molecules, or takes one over the top of a scission on a metal (other than a β hydrogen's), within a second, which may only thin it, and the precursor then has no rate. Nor has it where a form that wouldn't last crosses such a top, or loses one of two fragments other than H, sooner than it returns to the gas. Otherwise, where no form stays the surface is taken to be clean, though a few molecules may still break there, and where only another form does, whose layer wasn't calculated, the precursor has no rate. A layer is full by our own cut-off on what a further molecule gains, and a missing molecule's site is as it was before the inhibitor came. Further bonds, cross-links and reactions of a molecule's leftover ligands are left out, and only a few sorts of loss were searched. A form that has given off a by-product is assumed not to return, though on a hydroxylated oxide it might, by taking a neighbouring OH's proton.", "the_inhibitor's_fate": {"Ru(0001)": {"note": "These leave out a possible way of decomposing, which wasn't searched.", "rev-vdW-DF2": ["stays", "thins or decomposes", "thins or decomposes"], "optB88-vdW": ["stays", "thins or decomposes", "thins or decomposes"]}, "SiO₂": {"r²SCAN+rVV10": ["stays", "stays", "stays"], "rev-vdW-DF2": ["stays", "stays", "stays"], "optB88-vdW": ["stays", "stays", "stays"], "HSE06-D3(BJ)": ["stays", "stays", "stays"], "ωB97M-V": ["stays", "stays", "stays"]}}, "log10_of_the_precursor's_uptake_on_Ru(0001)_over_that_on_SiO₂": {"without the inhibitor": {"r²SCAN+rVV10": [1.8, 2.2], "rev-vdW-DF2": [2.0, 2.5, 2.8], "optB88-vdW": [0.0, 0.4]}}, "at_400_C": {"without the inhibitor": "By r²SCAN+rVV10, on Ru(0001) the precursor binds by 6.0 eV and stays, and is assumed to be taken up at every collision, which is an upper limit, as any barrier on its way in is left out. On SiO₂ the precursor is taken up by reacting (O–H* + MoCl₅ → O–MoCl₄* + HCl), at about 10^2 s⁻¹. On SiO₂ that reaction may have an easier way than the one that is given, so the rate may be too low. Its calculated uptake is at least tenfold faster on Ru(0001) by r²SCAN+rVV10 and rev-vdW-DF2, but within tenfold on the two by optB88-vdW. It's over 1 s⁻¹ on both by all 3 methods."}}, "run_times": {"about": "Measured hours of all the calculations that this pair draws on, most of which other records share. A card is a GPU.", "programs": ["dft", "dft", "PET-MAD-S 1.6.0", "dft-python", "simple-dftd3 1.7"], "r²SCAN+rVV10": {"core_hours": 2623.14}, "rev-vdW-DF2": {"core_hours": 300.95}, "optB88-vdW": {"core_hours": 335.92}, "HSE06-D3(BJ)": {"core_hours": 3.9, "card_hours": 0.3}, "ωB97M-V": {"core_hours": 3.34, "card_hours": 0.28}, "searches, and other runs": {"core_hours": 1252.09, "card_hours": 0.3}}}